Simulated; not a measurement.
{"formula": "LaAgTiO4", "space_group": "P4/nmm", "property": "effective masses", "method": {"name": "r²SCAN without spin–orbit coupling or phonons, as the bare bands' conductivity masses, averaged over each edge's carriers at 300 K", "program": "The DFT code and BoltzTraP2 26.3.1", "known_error": "In our tests against HSE06 with spin–orbit coupling, r²SCAN's mean masses were 8% off for the electrons of 12 semiconductors and 13% off for the holes of nine, which were mostly too light."}, "notes": ["A carrier's mass is the harmonic mean over directions.", "The distance to the next band is the least at one k-point, among the states within 0.1 eV of the edge.", "Values are capped at 50 mₑ. A heavier mass is only rough, and the interpolation's noise can make it far too light.", "The remaining notes are on the crystal's structure and ground state.", "r²SCAN puts Cu's and Ag's filled d levels too high, so such a compound's gap is typically 0.8 to 1.5 eV too narrow, and can close."], "structure": {"origin_choice": 2, "cell": {"a": 3.717, "c": 13.533}, "sites": [["Ag", "2c", 0.25, 0.25, 0.0758], ["La", "2c", 0.25, 0.25, 0.3923], ["Ti", "2c", 0.25, 0.25, 0.7738], ["O", "2c", 0.25, 0.25, 0.5692], ["O", "2c", 0.25, 0.25, 0.9045], ["O", "4f", 0.75, 0.25, 0.265]], "relaxed_in": "r²SCAN", "starting_structure": "a measured one from the Crystallography Open Database"}, "values": {"electron_mass_mₑ": 0.81, "electron_masses_by_direction_mₑ": {"in the ab plane": 0.65, "along c": 1.7}, "electron_density_of_states_mass_mₑ": 0.8, "effective_density_of_conduction_states_at_300_K_per_cm3": 1.8e+19, "conduction_bottom_at": "Γ", "distance_to_the_next_conduction_band_eV": 0.67, "hole_mass_mₑ": 1.5, "hole_masses_by_direction_mₑ": {"in the ab plane": 1.0, "along c": "over 50"}, "hole_density_of_states_mass_mₑ": 5.4, "effective_density_of_valence_states_at_300_K_per_cm3": 3.2e+20, "valence_top_at": "X", "distance_to_the_next_valence_band_eV": 0.0}, "ground_state": {"method": "r²SCAN", "program": "dft", "energy_above_hull_meV_per_atom": 83, "magnetic_order": "none"}, "notes_on_the_results": {"notes": ["Holes, whose edge lies at X: 1.01 mₑ in the ab plane and over 1000 along c, with a harmonic mean of 1.52. Their density-of-states mass, with all bands and valleys, is 5.40 mₑ. Two bands meet at the edge."]}, "run_times": {"this_property": ["r²SCAN single point with band energies, 2 runs (14 atoms, 50 k-points): 5 s (bands at 1 k-point) and 7 s (bands at 40 k-points) on 4 vCPUs (AMD EPYC).", "r²SCAN single point with band energies, 4 runs (14 atoms, 50 k-points): from 11 s (bands at 200 k-points) to 14 s (bands at 320 k-points) on 16 vCPUs, summing to 51 s.", "BoltzTraP2, band interpolation and Boltzmann transport (14 atoms, 6 bands, 390 irreducible k-points): 5 s on 4 vCPUs (Intel Xeon).", "Together these used 15 vCPU-minutes."]}}